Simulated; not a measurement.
{"formula": "NiO", "space_group": "Fm-3m", "property": "altermagnetism and spin splitting", "method": {"name": "r²SCAN+U (U = 2.4 eV on Ni)", "program": "dft", "known_error": "Its classing of a given order agreed with a second analysis for all 137 antiferromagnets in our tests, so it is as sure as the calculated order and structure."}, "notes": ["In the calculated order, spins are opposed in half of the Ni–Ni pairs at 2.96 Å and in all at 4.18 Å. The real crystal's pattern can be another.", "The remaining notes are on the crystal's structure and ground state.", "In our tests on oxides of divalent Mn or Ni, the gap in r²SCAN with a U was mostly too narrow, by up to 1.8 eV.", "r²SCAN+U can choose the wrong magnetic order, or give one to a crystal that really has none."], "caution": "The crystal's structure or ground state is in some doubt; see the notes after the results.", "structure": {"cell": {"a": 4.183}, "sites": [["Ni", "4a", 0, 0, 0], ["O", "4b", 0.5, 0.5, 0.5]], "relaxed_in": "r²SCAN+U (U = 2.4 eV on Ni)", "starting_structure": "a measured one from the Crystallography Open Database"}, "values": {"is_altermagnet": false, "largest_spin_moment_within_a_sphere_μB": 1.66}, "measured": ["Measured: ordered moment 1.9 μB (rhombohedrally distorted rocksalt, antiferromagnetic, for Ni, 7.7 K, neutron powder diffraction).", "Measured: ordered moment 1.9 μB (for Ni).", "Measured: ordered moment 1.77 μB (for Ni)."], "ground_state": {"method": "r²SCAN+U", "program": "dft", "energy_above_hull_meV_per_atom": 0, "magnetic_order": "antiferromagnetic"}, "notes_on_the_results": {"notes": ["It isn't an altermagnet, since a translation takes one spin's atoms to the other's, which makes the two spins' bands the same at every k-point. None of the orders that were searched is one.", "The remaining notes are on the crystal's structure and ground state.", "The lowest calculated mixture of competing phases rests on the fitted energy of Ni, with which that metal's compounds are usually off by 0.1 eV for each of its atoms, and seldom by over 0.3. Alloys and other metal-rich compounds of Ni are left out in r²SCAN+U, and one of them might lower the mixture."]}}